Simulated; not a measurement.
{"formula": "LaMg9Pd2", "space_group": "I4_1/amd", "property": "Bader charges", "method": {"name": "r²SCAN, with Bader's analysis of an all-electron density by linearised augmented plane waves (LAPW), on the structure that was relaxed by PAW", "program": "The DFT code, after a first analysis in the DFT code", "known_error": "LAPW is used since a first analysis by PAW showed a very flat density between the atoms. There a small change of the density can create, remove or multiply the electrons outside the atoms, and the DFT code warns that even a small error or strain can change an atom's charge by over 1 e. We give no figure for LAPW's own error, and these values are for one functional, one volume and one k-mesh, and for its default basis. A larger basis can still change or remove a faint maximum."}, "notes": ["Sites are numbered by element in the order of the structure's list, and are given only where an element's atoms differ by 0.05 e or more.", "A Bader charge is not an oxidation state: in a salt it's usually smaller, and in an alloy it also counts how the atoms share the space.", "Our own script averages the atoms' charges, and gives any maximum of the density on a bond between two like atoms of a non-metal or metalloid to those atoms.", "Electrons between the atoms, as in an electride, count as an atom's unless the density has a maximum there."], "values": {"mean_charges_e": {"La": 1.2, "Mg": 0.92, "Pd": -4.72}, "charges_of_unlike_sites_e": {"Mg1": 1.36, "Mg2": 0.86}, "mean_basin_volumes_Å3": {"La": 29.9, "Mg": 12.8, "Pd": 57.1}}, "structure": {"origin_choice": 2, "cell": {"a": 11.716, "c": 7.57}, "sites": [["La", "4a", 0, 0.75, 0.125], ["Mg", "4b", 0, 0.25, 0.375], ["Mg", "32i", 0.1226, 0.0519, 0.1911], ["Pd", "8d", 0, 0, 0.5]], "relaxed_in": "r²SCAN", "starting_structure": "a calculated one from the Alexandria database"}, "ground_state": {"method": "r²SCAN", "program": "dft", "energy_above_hull_meV_per_atom": 27, "magnetic_order": "none"}, "notes_on_the_results": {"notes": ["LAPW finds no maxima of the density that belong to no atom, but a small change of the density could create some.", "A run by PAW on the same build, with a cutoff of 700 eV, has no electrons outside the atoms, and the same charges within 0.04 e."]}, "run_times": {"this_property": ["r²SCAN single point with Bader charges (24 atoms, 180 k-points): 20 s on 16 vCPUs (AMD EPYC).", "r²SCAN all-electron LAPW single point with Bader charges (24 atoms, 180 k-points): 9.7 min on 4 vCPUs (Intel Xeon).", "r²SCAN single point with Bader charges (24 atoms, 180 k-points, 700 eV cutoff): 64 s on 4 vCPUs (Intel Xeon).", "Together these used 48 vCPU-minutes."]}}